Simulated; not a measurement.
{"material": "amorphous Al₆₆Zr₃₄ oxide", "nominal_atomic_percent": {"Al": 24.72, "O": 62.55, "Zr": 12.73}, "how_its_cells_were_made": "The learned potential PET-MAD-S 1.6 cooled 6 melts of about 98 atoms (starting temperature 3300 to 4100 K) at 72 to 89 K/ps, with its pressure corrected to DFT's, to 45% of their starting temperature, and then to 300 K in a few ps. VASP, in r²SCAN+rVV10 without spin, then relaxed each glass's atoms and volume at 0 K. Springs kept the hot anions from pairing. So fast a quench leaves more disorder than a real glass has, and the composition may really crystallise or unmix.", "cell": "Number 1 of 6. One cell's values scatter about the glass's.", "atoms_in_the_cell": {"Al": 24, "O": 62, "Zr": 13}, "structure": {"method": "A learned potential's quench, last relaxed in r²SCAN+rVV10 by our DFT code.", "cubic_cell_side_angstrom": 10.474, "positions_angstrom": {"Al": [[0.7, 3.27, 3.8], [0.66, 7.48, 0.43], [4.24, 6.5, 2.72], [3.75, 1.97, 3.3], [5.4, 2.95, 8.98], [0.67, 1.49, 9.52], [0.69, 0.83, 2.33], [3.22, 0.73, 0.81], [9.3, 5.39, 0.63], [2.14, 7.75, 5.67], [7.31, 6.05, 2.73], [2.91, 8.43, 8.5], [2.23, 8.92, 2.83], [5.48, 3.83, 4.22], [2.96, 0.92, 8.11], [0.33, 2.44, 6.59], [2.04, 0.46, 5.09], [9.1, 9.23, 4.12], [2.6, 3.85, 8.06], [8.38, 7.95, 9.7], [9.56, 2.42, 0.98], [2.72, 4.6, 5.06], [5.22, 5.05, 6.88], [5.78, 6.94, 4.77]], "O": [[9.61, 8.45, 0.45], [3.77, 5.6, 1.36], [9.86, 4.57, 4.13], [8.73, 9.42, 5.86], [7.1, 4.38, 3.43], [9.13, 2.95, 6.39], [5.28, 3.4, 0.18], [2.06, 10.29, 1.79], [3.78, 8.18, 2.8], [3.08, 4.62, 9.63], [10.02, 10.13, 2.93], [7.75, 9.84, 9.66], [9.97, 7.7, 4.19], [2.01, 6.28, 4.72], [1.3, 7.7, 2.05], [7.92, 1.55, 1.35], [6.71, 7.28, 9.59], [1.42, 7.54, 9.31], [8.78, 5.91, 6.85], [6.51, 9.18, 7.61], [6.55, 5.4, 1.15], [6.69, 8.94, 1.14], [5.48, 2.56, 2.94], [3.11, 2.32, 1.61], [7.54, 6.58, 4.66], [1.31, 3.43, 5.47], [5.67, 4.66, 8.51], [6.24, 4.04, 5.82], [5.86, 6.65, 6.55], [1.84, 1.53, 3.71], [8.61, 3.84, 0.67], [5.92, 7.16, 2.89], [4.6, 5.61, 4.25], [3.79, 3.27, 4.5], [1.06, 4.78, 7.82], [10.3, 2.39, 2.58], [0.48, 0.74, 5.9], [2.35, 0.96, 9.83], [3.25, 0.69, 6.3], [6.77, 1.89, 8.92], [3.92, 2.48, 8.21], [9.77, 0.8, 8.35], [9.08, 8.26, 8.08], [7.61, 9.63, 3.25], [4.24, 10.05, 8.45], [0.59, 3.05, 0.01], [4.3, 0.3, 3.73], [1.97, 9.21, 4.58], [6.35, 0.9, 6.34], [3.49, 4.76, 6.71], [1.77, 4.43, 2.99], [8.92, 6.26, 2.11], [1.77, 9.85, 8.05], [4.17, 7.64, 9.61], [9.23, 6.29, 9.63], [4.7, 10.3, 0.85], [0.7, 7.76, 6.67], [1.45, 2.26, 7.96], [5.67, 8.69, 4.92], [10.28, 0.79, 0.58], [0.59, 5.65, 0.91], [3.41, 8.11, 6.79]], "Zr": [[10.47, 9.66, 7.21], [0.3, 6.24, 3.24], [8.3, 4.49, 5.45], [7.69, 7.71, 6.61], [2.2, 4.13, 0.89], [5.13, 5.76, 10.18], [4.97, 10.0, 6.32], [5.56, 9.4, 2.81], [8.47, 10.04, 1.31], [6.71, 3.26, 1.5], [0.04, 6.35, 8.0], [7.65, 0.59, 7.86], [5.68, 9.12, 9.77]]}}, "density": {"method": "The volume that VASP's r²SCAN+rVV10 gave after the learned potential's quench.", "known_error": "It was 4% from the measured density (root mean square) in 45 oxide glasses and dense films.", "g_per_cm3": 4.08}, "thermal_conductivity": {"method": "Calculated by the harmonic theory of Allen and Feldman, in r²SCAN+rVV10 without spin, by our plane-wave PAW DFT code. That relaxed the cell's atoms again at its volume, to 0.003 eV/Å, and found its force constants by perturbation theory, at 500 eV and Γ. They were interpolated to 4×4×4 wavevectors, with the long-ranged forces of the Born charges. A mode's diffusivity sums its couplings to the others by the heat flux, and we gave that sum's delta function a Gaussian's standard deviation of 1.4 meV, which is four spacings of the lower half of the modes. The modes have Bose–Einstein statistics, and the structure is frozen at every temperature. Anharmonicity, the long free paths of sound waves, any electrons' heat and a film's interfaces are left out.", "known_error": "It usually reads low, and it failed its check on films. For about 55 bulk oxide glasses at room temperature, it gave a median 0.8 of the measured value, and 0.65 to 1.1 for eight in ten. About a quarter of those were measured as diffusivities, which we multiplied by our own heat capacities. For 19 oxide and nitride films the median was 0.8 too, but that range was 0.5 to 1.6, and it predicted the changes between one laboratory's films no better than assuming none. In–Zn and In–Ga–Zn oxides read 0.45 to 0.75, and no oxide of Hf or Zr could be checked. Other temperatures are nearly unchecked, and the cold values can be much lower still, as Si₃N₄'s was at 100 K.", "at_300_k_w_per_m_k": 1.14, "along_x_y_and_z_at_300_k_w_per_m_k": [1.13, 1.11, 1.17], "by_temperature_w_per_m_k": {"100 K": 0.466, "150 K": 0.708, "200 K": 0.896, "250 K": 1.04, "300 K": 1.14, "400 K": 1.27, "500 K": 1.35, "600 K": 1.39}}, "dielectric_response": {"method": "Perturbation theory in r²SCAN+rVV10 by our DFT code, on a shifted 2×2×2 mesh, with the ions' part from the harmonic modes at Γ. One soft mode can dominate that part in a cell.", "known_error": "These weren't themselves checked against measurements. In 356 oxide cells both constants were a median 2% above those of a method in VASP, whose static constant erred by about 25% against measured oxides. That one was 1.6 to 1.8 times too high for five of nine films with much La or Zr, and only 0.4 to 0.6 of the four highest measured constants, those of Nb₂O₅, SrTa₂O₆, LaLuO₃ and a bismuth borate.", "electronic_dielectric_constant": 3.49, "static_dielectric_constant": 12.6, "mean_born_charges_e": {"Al": 2.93, "O": -2.11, "Zr": 4.66}}, "run_times": ["r²SCAN+rVV10 relaxation, perturbation theory with a field and Allen–Feldman sums in our DFT code (99 atoms): 440 s on 16 vCPUs (AMD EPYC)."]}